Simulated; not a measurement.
{"formula": "CaH2P2O7", "space_group": "C2/c", "property": "spin–orbit splittings at the band edges", "method": {"name": "r²SCAN with spin–orbit coupling", "program": "dft", "known_error": "In our tests on 11 semiconductors with no atom heavier than tellurium, r²SCAN's split-off energies were typically 5% under the measured ones (in Carrier and Wei, arXiv:cond-mat/0403409), while its gaps are usually too narrow, and its spin splittings have had only one test against measurement (Sakano et al., arXiv:1205.3005)."}, "notes": ["The bands, and so the gap, were made self-consistent with spin–orbit coupling, with no atom moved.", "The crystal has an inversion, which with time reversal keeps every level twofold, so no band's spins are split.", "Coordinates of k are in the reciprocal axes of the conventional cell.", "The remaining notes are on the crystal's structure and ground state.", "The gap in r²SCAN is typically 20 to 30% too narrow, by our tests."], "values": {"r²SCAN_gap_without_the_coupling_eV": 6.53, "r²SCAN_gap_with_the_coupling_eV": 6.53, "valence_top_at": "zone-boundary point k = (0.5, 0.5, 0)", "conduction_bottom_at": "Γ", "valence_spin_splitting_meV": 0, "valence_spin_splitting_coefficient_α_eV_Å": 0, "conduction_spin_splitting_meV": 0, "conduction_spin_splitting_coefficient_α_eV_Å": 0}, "structure": {"cell": {"a": 7.355, "b": 8.094, "c": 9.81, "beta": 100.97}, "sites": [["Ca", "4a", 0, 0, 0], ["H", "8f", 0.2138, 0.293, 0.1509], ["P", "8f", 0.1643, 0.3849, 0.6907], ["O", "4e", 0, 0.5252, 0.25], ["O", "8f", 0.0918, 0.24, 0.6049], ["O", "8f", 0.1949, 0.1728, 0.174], ["O", "8f", 0.2433, 0.0206, 0.8755]], "relaxed_in": "r²SCAN", "starting_structure": "a calculated one from the Materials Project"}, "ground_state": {"method": "r²SCAN", "program": "dft", "energy_above_hull_meV_per_atom": 0, "magnetic_order": "none"}, "notes_on_the_results": {"notes": ["Without the coupling, neither edge is a threefold level that lies clear of the other bands, so no split-off energy is given."]}, "run_times": {"this_property": ["r²SCAN+SOC single point with band energies (24 atoms, 30 k-points, with a search for the band edges over many further k-points): 14 s on 16 vCPUs (AMD EPYC)."]}}